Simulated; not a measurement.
{"series": "Ions by the loss of CO from MMe(CO)4, in the gas", "what_changes": "the central atom, M", "about": "These values are gathered from the members' own records, and the series may have further members that aren't given here. A pair of members is compared in the methods that have both. The methods disagree on it if two put it in opposite orders, each by more than any stated margin, and it's otherwise too close to tell if one is within that margin. Signs are counted likewise. A percentage is null where the mean size is within the margin. Agreement between methods doesn't show that they're right.", "quantities": [{"quantity": "the threshold at 0 K of dissociative ionisation, in eV", "methods_and_checks": ["A threshold is the least energy that an electron has to bring for the parts at rest, with no barrier or resonance calculated, and a negative one means that the step gives out energy. Single points in PySCF, in a triple-zeta basis with diffuse functions (quadruple zeta for CCSD(T)), on ωB97X-D3(BJ) structures, with a shared spin–orbit shift and, unless the value is vertical, zero-point energy. A member may never have been made. Each ion has the lowest form that any start reached. Other isomers weren't searched for, and may lie lower. The check that follows covers only the members that are marked as within it. On 16 measured thresholds of dissociative ionisation (of halomethanes, three hydrides and three carbonyls), ωB97M-V is off by a mean of 0.25 eV (2.1%), which passes the limit of 3% that was set beforehand, as do its trends."], "members": [{"member": "e⁻ + MnMe(CO)4 → MnMe(CO)3⁺ + CO + 2 e⁻", "note": "The methods disagree on the spin of MnMe(CO)3⁺: the quartet is lower in r²SCAN-D4, by up to 0.16 eV. The relaxed MnMe(CO)3⁺ is taken as the sextet in every method. ωB97M-V lies 0.64 eV outside the other functionals' range for this value, so the main value is unsure. In smaller compounds of transition metals where it did so, CCSD(T) usually lay towards the others.", "ωB97M-V": 7.62, "PBE0-D3(BJ)": 8.26, "r²SCAN-D4": 9.54, "B2GP-PLYP-D3(BJ)": 9.19}, {"member": "e⁻ + CoMe(CO)4 → CoMe(CO)3⁺ + CO + 2 e⁻", "note": "ωB97M-V lies 0.44 eV outside the other functionals' range for this value, so the main value is unsure. In smaller compounds of transition metals where it did so, CCSD(T) usually lay towards the others. The double hybrid lies 0.86 eV outside the other functionals' range for this value. Either side may be wrong, as where one determinant describes a species badly.", "ωB97M-V": 8.11, "PBE0-D3(BJ)": 8.55, "r²SCAN-D4": 9.34, "B2GP-PLYP-D3(BJ)": 10.21}, {"member": "e⁻ + RhMe(CO)4 → RhMe(CO)3⁺ + CO + 2 e⁻", "note": "ωB97M-V lies 0.39 eV outside the other functionals' range for this value, so the main value is unsure. In smaller compounds of transition metals where it did so, CCSD(T) usually lay towards the others.", "ωB97M-V": 8.5, "PBE0-D3(BJ)": 8.89, "r²SCAN-D4": 9.24, "B2GP-PLYP-D3(BJ)": 9.23}, {"member": "e⁻ + IrMe(CO)4 → IrMe(CO)3⁺ + CO + 2 e⁻", "note": "ωB97M-V lies 0.44 eV outside the other functionals' range for this value, so the main value is unsure. In smaller compounds of transition metals where it did so, CCSD(T) usually lay towards the others.", "ωB97M-V": 9.07, "PBE0-D3(BJ)": 9.51, "r²SCAN-D4": 9.76, "B2GP-PLYP-D3(BJ)": 9.64}], "agreement": {"margin": 0.05, "all methods": {"on_each_member's_sign": {"agree": 4, "disagree": 0}, "on_each_pair's_order": {"agree": 2, "disagree": 4}}, "PBE0-D3(BJ) against ωB97M-V": {"on_each_member's_sign": {"agree": 4, "disagree": 0}, "on_each_pair's_order": {"agree": 6, "disagree": 0}, "mean_difference": 0.478, "mean_absolute_difference_as_percent_of_the_mean_size": 5.7, "mean_absolute_difference_in_changes_between_members_as_percent_of_their_mean_size": 15.8}, "r²SCAN-D4 against ωB97M-V": {"on_each_member's_sign": {"agree": 4, "disagree": 0}, "on_each_pair's_order": {"agree": 3, "disagree": 3}, "mean_difference": 1.14, "mean_absolute_difference_as_percent_of_the_mean_size": 13.8, "mean_absolute_difference_in_changes_between_members_as_percent_of_their_mean_size": 88.2}, "B2GP-PLYP-D3(BJ) against ωB97M-V": {"on_each_member's_sign": {"agree": 4, "disagree": 0}, "on_each_pair's_order": {"agree": 3, "disagree": 2, "too_close_to_tell": 1}, "mean_difference": 1.24, "mean_absolute_difference_as_percent_of_the_mean_size": 14.9, "mean_absolute_difference_in_changes_between_members_as_percent_of_their_mean_size": 114.6}}}, {"quantity": "the threshold at 0 K of dissociative attachment, with the electron on what remains, in eV", "methods_and_checks": ["A threshold is the least energy that an electron has to bring for the parts at rest, with no barrier or resonance calculated, and a negative one means that the step gives out energy. Single points in PySCF, in a triple-zeta basis with diffuse functions (quadruple zeta for CCSD(T)), on ωB97X-D3(BJ) structures, with a shared spin–orbit shift and, unless the value is vertical, zero-point energy. A member may never have been made. Each ion has the lowest form that any start reached. Other isomers weren't searched for, and may lie lower. Thresholds of attachment aren't checked against measurements."], "members": [{"member": "e⁻ + MnMe(CO)4 → MnMe(CO)3⁻ + CO", "note": "The double hybrid lies 1.27 eV outside the other functionals' range for this value. Either side may be wrong, as where one determinant describes a species badly. In the reference determinant of B2GP-PLYP-D3(BJ), MnMe(CO)3⁻ is a mixture of spins (⟨S²⟩ is 1.86, against 0.75 for a pure doublet), which makes B2GP-PLYP-D3(BJ) less sure.", "ωB97M-V": -0.27, "PBE0-D3(BJ)": -0.33, "r²SCAN-D4": -0.38, "B2GP-PLYP-D3(BJ)": 1.0}, {"member": "e⁻ + CoMe(CO)4 → CoMe(CO)3⁻ + CO", "note": "The double hybrid lies 1.65 eV outside the other functionals' range for this value. Either side may be wrong, as where one determinant describes a species badly. In the reference determinant of B2GP-PLYP-D3(BJ), CoMe(CO)3⁻ is a mixture of spins (⟨S²⟩ is 1.57, against 0.75 for a pure doublet), which makes B2GP-PLYP-D3(BJ) less sure.", "ωB97M-V": -0.4, "PBE0-D3(BJ)": -0.39, "r²SCAN-D4": -0.27, "B2GP-PLYP-D3(BJ)": 1.38}, {"member": "e⁻ + RhMe(CO)4 → RhMe(CO)3⁻ + CO", "ωB97M-V": -0.39, "PBE0-D3(BJ)": -0.45, "r²SCAN-D4": -0.45, "B2GP-PLYP-D3(BJ)": -0.26}, {"member": "e⁻ + IrMe(CO)4 → IrMe(CO)3⁻ + CO", "ωB97M-V": -0.35, "PBE0-D3(BJ)": -0.32, "r²SCAN-D4": -0.34, "B2GP-PLYP-D3(BJ)": -0.25}], "agreement": {"margin": 0.05, "all methods": {"on_each_member's_sign": {"agree": 2, "disagree": 2}, "on_each_pair's_order": {"agree": 1, "disagree": 2, "too_close_to_tell": 3}}, "PBE0-D3(BJ) against ωB97M-V": {"on_each_member's_sign": {"agree": 4, "disagree": 0}, "on_each_pair's_order": {"agree": 2, "disagree": 0, "too_close_to_tell": 4}, "mean_difference": -0.02, "mean_absolute_difference_as_percent_of_the_mean_size": 11.3, "mean_absolute_difference_in_changes_between_members_as_percent_of_their_mean_size": 79.1}, "r²SCAN-D4 against ωB97M-V": {"on_each_member's_sign": {"agree": 4, "disagree": 0}, "on_each_pair's_order": {"agree": 1, "disagree": 1, "too_close_to_tell": 4}, "mean_difference": -0.0075, "mean_absolute_difference_as_percent_of_the_mean_size": 22.0, "mean_absolute_difference_in_changes_between_members_as_percent_of_their_mean_size": 183.7}, "B2GP-PLYP-D3(BJ) against ωB97M-V": {"on_each_member's_sign": {"agree": 2, "disagree": 2}, "on_each_pair's_order": {"agree": 2, "disagree": 1, "too_close_to_tell": 3}, "mean_difference": 0.82, "mean_absolute_difference_as_percent_of_the_mean_size": 232.6, "mean_absolute_difference_in_changes_between_members_as_percent_of_their_mean_size": 1437.2}}}]}